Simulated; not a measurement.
{"material": "amorphous Si₅₃Mg₂₃Y₁₉B₅ oxide", "family": "silicate glasses and oxynitrides", "design": {"base": "Si", "second": "Mg", "second_percent": 23, "third": "Y", "third_percent": 19, "fourth": "B", "fourth_percent": 5, "nitrogen": 0}, "nominal_atomic_percent": {"B": 1.89, "Mg": 8.68, "O": 62.26, "Si": 20.0, "Y": 7.17}, "method": "The learned potential PET-MAD-S 1.6 cooled 6 melts of about 100 atoms (starting temperature 4100 to 4400 K) at 110 to 120 K/ps, with its pressure corrected to DFT's, to 45% of their starting temperature, and then to 300 K in a few ps. r²SCAN+rVV10 then relaxed each glass's atoms and volume at 0 K. Springs kept the hot anions from pairing. So fast a quench leaves more disorder than a real glass has, and the composition may really crystallise or unmix. VASP then calculated the cells in r²SCAN+rVV10 at one k-point, without spin. A cell counts as relaxed if no force is over 0.15 eV/Å. A learned potential proposes how the ions follow a strain or a field, and directions in which it slides are pinned. That can leave one cell's modulus a fifth too high. The moduli are Voigt's averages, an upper bound. Neighbours are counted within 1.32 times the cation's usual distance to its three nearest anions, and their means are over the cations. The mean bond length averages each kind of bond's median. The formation energy is from the elements' crystals and molecules, whose runs had their own cutoff and k-meshes, with no correction. The electrons' responses are plain r²SCAN's. The spectrum is of independent electrons on a finer mesh, with the empty bands raised by HSE06's shift. Tauc's line is fitted where α is 30,000 to 200,000 per cm, and no gap is given where it ends well below the cells' lowest transitions. The index is at 633 nm, from ε∞ in a finite field, with that spectrum's dispersion.", "check_against_measurements": {"summary": "Against measurements on dense films and bulk glasses of oxides and oxynitrides, this method's mean error, and its root-mean-square error in a change, were: density 1% low and 5% (45 cases); Young's modulus 18% low and 21% (29 cases); index 1% high and 3% (34 cases); dielectric constant κ 3% low and 37% (76 cases); Tauc gap 13% low and 23% (31 cases, and 1 with no value). Over amorphous materials of all sorts, they were 1% high and 2% for 50 bond lengths, and 1% high and 13% for 53 coordination numbers. No formation energy or thermal conductivity was compared.", "properties": {"density": {"bar": "met", "least_change_taken_as_resolved": "12%"}, "Young's modulus": {"bar": "missed, with an error in a change of 21% (23% among films), against a bar of 11% and 64% for predicting no change", "least_change_taken_as_resolved": "26%"}, "refractive index": {"bar": "missed, with an error in a change of 4.1% among films, against a bar of 3.5% and 19% for predicting no change", "least_change_taken_as_resolved": "7%"}, "dielectric constant κ": {"bar": "missed, with an error in a change of 37% (45% among films), against a bar of 15% and 90% for predicting no change", "least_change_taken_as_resolved": "57%"}, "Tauc gap": {"bar": "missed, with an error in a change of 23%, against a bar of 9% and 39% for predicting no change", "least_change_taken_as_resolved": "26%"}, "mean bond length": {"bar": "missed, with an error in a change of 2.7% among films, against a bar of 2% and 22% for predicting no change", "least_change_taken_as_resolved": "4%"}, "mean coordination number": {"bar": "missed, with an error in a change of 13% (15% among films), against a bar of 10% and 69% for predicting no change", "least_change_taken_as_resolved": "17%"}}}, "density_g_per_cm3": {"mean": 3.195, "standard_error": 0.044, "cells": 6}, "youngs_modulus_gpa": {"mean": 90.366, "standard_error": 3.852, "cells": 6}, "refractive_index": {"mean": 1.657, "standard_error": 0.009, "cells": 4}, "static_dielectric_constant": {"mean": 8.087, "standard_error": 0.276, "cells": 4}, "tauc_gap_ev": {"mean": 6.397, "standard_error": 0.02, "cells": 4}, "mean_coordination": {"mean": 4.606, "standard_error": 0.062, "cells": 6}, "mean_bond_length_angstrom": {"mean": 1.899, "standard_error": 0.011, "cells": 6}, "formation_energy_ev_per_atom": {"mean": -3.126, "standard_error": 0.01, "cells": 6}, "reuss_lower_bound_on_youngs_modulus_gpa": 81.137, "neighbours": {"B": {"O": {"number": 3.0, "median_distance_angstrom": 1.382}}, "Mg": {"O": {"number": 4.692, "median_distance_angstrom": 2.023}}, "O": {"B": {"number": 0.088, "median_distance_angstrom": 1.382}, "Mg": {"number": 0.654, "median_distance_angstrom": 2.023}, "Si": {"number": 1.295, "median_distance_angstrom": 1.629}, "Y": {"number": 0.753, "median_distance_angstrom": 2.317}}, "Si": {"O": {"number": 4.025, "median_distance_angstrom": 1.629}}, "Y": {"O": {"number": 6.535, "median_distance_angstrom": 2.317}}}, "spectrum": {"note": "Near and below the gap it includes the defect states that so fast a quench leaves.", "photon_energy_ev": [5.4, 5.9, 6.4, 6.9, 7.4, 7.9, 8.4, 8.9, 9.4], "epsilon_2": [0.0, 0.006, 0.037, 0.13, 0.327, 0.74, 1.199, 1.76, 2.129]}, "notes_on_the_results": {"remarks": ["HSE06's highest filled and lowest empty levels at Γ, which may be a defect's, lie 5.48, 5.61, 5.71, 5.66 eV apart in the cells. It puts the six levels on each side of the gap 1.18 eV further apart, on average, than r²SCAN does.", "Tauc's line is fitted to the cells' mean r²SCAN spectrum of independent electrons, raised by that much, where α is 30,000 to 200,000 cm⁻¹. α first reaches 10,000 cm⁻¹ at 6.60 eV and 100,000 cm⁻¹ at 7.70 eV.", "The cells' own indices are 1.660, 1.636, 1.680, 1.651, and those cells' mean density is 3.231 g/cm³."]}, "run_times": ["melt and quench on the learned potential PET-MAD-S 1.6 (with VASP's single points, to correct its pressure), 6 runs (98 to 103 atoms): 5,877 to 7,697 s each on 4 vCPUs (AMD EPYC).", "r²SCAN+rVV10 relaxation in VASP, 6 runs (98 to 103 atoms): 305 to 717 s each on 16 vCPUs (AMD EPYC, Intel Xeon).", "r²SCAN response to a field in VASP, 4 runs (98 to 103 atoms): 745 to 1,787 s each on 16 vCPUs (AMD EPYC, Intel Xeon).", "r²SCAN+rVV10 force constants in VASP, 4 runs (98 to 103 atoms): 488 to 739 s each on 16 vCPUs (AMD EPYC, Intel Xeon).", "r²SCAN+rVV10 elastic constants in VASP, 6 runs (98 to 103 atoms): 703 to 1,165 s each on 16 vCPUs (AMD EPYC, Intel Xeon).", "HSE06 levels in VASP, 4 runs (98 to 103 atoms): 232 to 306 s each on 16 vCPUs (AMD EPYC).", "r²SCAN optical spectrum in VASP, 4 runs (98 to 103 atoms): 472 to 926 s each on 16 vCPUs (AMD EPYC, Intel Xeon)."]}